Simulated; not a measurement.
{"formula": "Sc2TeSe2", "space_group": "Immm", "property": "phonon spectrum", "method": {"name": "harmonic phonons by finite displacements in r²SCAN+rVV10", "program": "The DFT code for the forces and phonopy 4.13 for the interpolation, with our own scripts for the force constants and sums", "known_error": "In our tests of r²SCAN on insulators without moments, the highest optical frequency at Γ, without any longitudinal shift, was typically 1.3% from the measured one (91 crystals) and the entropy at 298 K 1.2% (62), with nine in ten within about 6 and 4%, but one soft polar mode was 30% too low."}, "notes": ["The force constants are from frozen waves at 12 distinct wavevectors, on a superlattice that is at least 10 Å across.", "The LO–TO splitting is from Born charges and ε∞ found by perturbation theory with r²SCAN.", "The optical frequencies at Γ are without the shift of the longitudinal modes.", "The sums over the modes are given whether or not the crystal survives to each temperature, and leave out anharmonicity and thermal expansion.", "An instability between the calculated wavevectors could be missed, as could a weak one to a uniform strain.", "The Debye temperature is that of a Debye spectrum with the same mean frequency, and can lie far from the usual one, which rests on the sound waves.", "The dispersion's lines are in the reciprocal axes of the conventional cell, and run from Γ up to the wave that doubles the primitive cell. A point with * is interpolated, which is least sure for the lowest branches, and can make a real mode imaginary. At ζ = 0 the longitudinal modes have their shift for that direction.", "Wavevectors q are in the reciprocal axes of the conventional cell.", "The values leave out spin–orbit coupling.", "The remaining notes are on the crystal's structure and ground state.", "Without spin–orbit coupling, a narrow gap in r²SCAN+rVV10 of a compound of Sb, Te, Hg or Tl can be too wide as well as too narrow.", "With spin–orbit coupling a gap in r²SCAN+rVV10 is usually too narrow, so it needn't be nearer the real one than the gap without."], "values": {"has_imaginary_modes": false, "highest_frequency_cm-1": 312, "optical_frequencies_at_gamma_cm-1": [53, 109, 119, 120, 122, 159, 184, 188, 212, 217, 225, 258], "highest_longitudinal_frequency_at_gamma_cm-1": 312, "frequencies_at_zone_boundary_cm-1": {"q = (0, 1/2, 1/2)": [24, 61, 64, 95, 110, 122, 141, 176, 179, 188, 192, 198, 237, 270, 282], "q = (1/2, 1/2, 0)": [32, 87, 104, 112, 123, 125, 139, 182, 183, 193, 195, 199, 202, 260, 287], "q = (1/2, 0, 1/2)": [38, 75, 95, 98, 108, 110, 125, 128, 154, 188, 189, 217, 219, 229, 259], "q = (0, 0, 1)": [43, 44, 71, 73, 79, 100, 115, 125, 146, 187, 189, 217, 225, 268, 272]}, "dispersion_cm-1": {"(ζ, 0, 0)": {"ζ = 0": [0, 0, 0, 53, 109, 119, 120, 124, 159, 184, 212, 217, 225, 258, 278], "ζ = 1/4*": [40, 62, 65, 85, 112, 113, 113, 131, 146, 194, 214, 217, 223, 226, 276], "ζ = 1/2": [38, 78, 95, 96, 98, 122, 124, 127, 153, 188, 192, 218, 218, 227, 259], "ζ = 3/4*": [40, 64, 64, 68, 104, 113, 128, 141, 151, 191, 215, 216, 223, 233, 235], "ζ = 1": [43, 44, 71, 73, 79, 100, 115, 125, 146, 187, 189, 217, 225, 268, 272]}, "(0, ζ, 0)": {"ζ = 0": [0, 0, 0, 56, 109, 119, 120, 123, 159, 184, 188, 212, 225, 258, 312], "ζ = 1/4*": [30, 36, 40, 104, 106, 120, 122, 152, 160, 185, 190, 208, 238, 261, 298], "ζ = 1/2": [35, 58, 61, 95, 111, 122, 141, 176, 179, 188, 192, 197, 236, 274, 280], "ζ = 3/4*": [39, 71, 74, 79, 103, 103, 124, 149, 165, 188, 190, 209, 213, 277, 281], "ζ = 1": [43, 44, 71, 73, 79, 100, 115, 125, 146, 187, 189, 217, 225, 268, 272]}, "(0, 0, ζ)": {"ζ = 0": [0, 0, 0, 53, 109, 119, 120, 123, 159, 184, 188, 217, 225, 258, 281], "ζ = 1/4*": [13, 19, 24, 53, 106, 118, 119, 123, 157, 184, 188, 217, 225, 259, 280], "ζ = 1/2": [26, 38, 47, 51, 97, 115, 117, 125, 153, 185, 189, 217, 225, 262, 278], "ζ = 3/4*": [36, 48, 56, 68, 85, 107, 116, 125, 148, 187, 189, 217, 225, 265, 274], "ζ = 1": [43, 44, 71, 73, 79, 100, 115, 125, 146, 187, 189, 217, 225, 268, 272]}}, "density_of_states": {"bin_width_cm-1": 20, "percent_of_modes": [0, 7, 3, 6, 8, 11, 13, 7, 4, 13, 11, 5, 4, 6, 2, 0]}, "mean_frequency_cm-1": 153, "mean_frequency_by_element_cm-1": {"Sc": 193, "Te": 94, "Se": 143}, "debye_temperature_of_the_mean_frequency_K": 294, "widest_gap_cm-1": 0, "zero_point_energy_meV_per_atom": 28.5, "vibrational_free_energy_meV_per_atom": {"50 K": 28, "100 K": 23, "200 K": 1, "298 K": -31, "600 K": -175, "1000 K": -425}, "vibrational_entropy_J_per_K_mol_atoms": {"50 K": 4.8, "100 K": 13.5, "200 K": 27.3, "298 K": 36.4, "600 K": 53.4, "1000 K": 66.0}, "isochoric_heat_capacity_J_per_K_mol_atoms": {"50 K": 8.3, "100 K": 16.7, "200 K": 22.2, "298 K": 23.6, "600 K": 24.6, "1000 K": 24.8}, "isochoric_specific_heat_at_298_K_J_per_g_K": 0.315, "mean_on_site_force_constant_N_per_m": {"Sc": 109, "Te": 88, "Se": 109}, "rms_displacement_along_one_axis_at_298_K_Å": {"Sc": 0.096, "Te": 0.137, "Se": 0.092}, "rms_displacement_along_one_axis_at_0_K_Å": {"Sc": 0.049, "Te": 0.045, "Se": 0.042}, "rms_displacement_by_axis_at_298_K_Å": {"Sc": {"a": 0.092, "b": 0.09, "c": 0.105}, "Te": {"a": 0.085, "b": 0.205, "c": 0.087}, "Se": {"a": 0.095, "b": 0.076, "c": 0.104}}}, "structure": {"cell": {"a": 3.96, "b": 5.354, "c": 12.522}, "sites": [["Sc", "4i", 0, 0, 0.1687], ["Te", "2b", 0, 0.5, 0.5], ["Se", "4j", 0.5, 0, 0.3142]], "relaxed_in": "r²SCAN+rVV10", "starting_structure": "a calculated one, made by putting other elements into a structure from the Materials Project or the Crystallography Open Database and relaxing it with the learned potential PET-OMat"}, "ground_state": {"method": "r²SCAN+rVV10", "program": "dft", "energy_above_hull_meV_per_atom": 33, "magnetic_order": "none"}, "notes_on_the_results": {"notes": ["The zone's boundary is listed only where a wave doubles the cell. The softest mode there has 79% of its kinetic energy on Te and 15% on Se. Te moves furthest.", "The spectrum has no gap wider than 6 cm⁻¹."]}, "run_times": {"this_property": ["r²SCAN+rVV10 single point (5 atoms, 384 k-points): 14 s on 4 vCPUs (AMD EPYC).", "r²SCAN+rVV10 single point, 15 runs: from 11 s (5 atoms, 384 k-points) to 31 s (10 atoms, 192 k-points) on 16 vCPUs (AMD EPYC), summing to 5.2 min.", "r²SCAN+rVV10 single point, 40 runs: from 15 s (10 atoms, 192 k-points) to 51 s (20 atoms, 96 k-points) on 16 vCPUs (AMD EPYC), summing to 23 min.", "r²SCAN DFPT permittivity and Born charges with their ground state (5 atoms, 200 k-points, further k-points of its own for the field's response): 71 s on 4 vCPUs (Intel Xeon 6975P-C).", "phonopy, phonon spectrum and thermal properties from given force constants (5 atoms): 3 s on 4 vCPUs (AMD EPYC).", "phonopy, phonon density of states from given force constants (5 atoms): 3 s on 4 vCPUs (AMD EPYC).", "phonopy, phonon dispersion from given force constants (5 atoms): 2 s on 4 vCPUs (AMD EPYC).", "Together these used 7.7 vCPU-hours."]}}